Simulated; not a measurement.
{"formula": "K2NaLuF6", "space_group": "Fm-3m", "property": "electric field gradients and quadrupole couplings", "method": {"name": "r²SCAN", "program": "dft", "known_error": "In our tests on 74 crystals, 83 quadrupole couplings of various elements lay typically 10% from the measured ones, and within 25% four times in five, though small ones can be far off."}, "notes": ["The gradients are for atoms at rest. Vzz is the tensor's principal value of largest size.", "Spin–orbit coupling is left out, which can move the gradients at and beside Lu. In our tests it moved some heavy elements' by next to nothing, and Bi's in Bi₂Se₃ by over half.", "The remaining notes are on the crystal's structure and ground state.", "r²SCAN puts Lu's filled 4f levels above fluorine's 2p band, so a fluoride's gap can be too narrow in r²SCAN. In our tests two Lu fluorides' gaps lay 1.2 to 1.3 eV under those with Y in place of Lu, against 0.2 to 0.3 in HSE06.", "The gap of a halide in r²SCAN is typically 25 to 35% too narrow, by our tests."], "values": {"sites": {"K": {"Vzz_1e21_V_per_m2": 0.0}, "Na": {"Vzz_1e21_V_per_m2": 0.0}, "Lu": {"Vzz_1e21_V_per_m2": 0.0}, "F": {"Vzz_1e21_V_per_m2": 0.42, "asymmetry": 0.0, "Vzz_axis": "along ⟨100⟩ (along its bonds to Lu and Na)"}}}, "structure": {"cell": {"a": 8.648}, "sites": [["K", "8c", 0.25, 0.25, 0.25], ["Na", "4a", 0, 0, 0], ["Lu", "4b", 0.5, 0.5, 0.5], ["F", "24e", 0.2557, 0, 0]], "relaxed_in": "r²SCAN", "starting_structure": "a calculated one from the Open Quantum Materials Database"}, "ground_state": {"method": "r²SCAN", "program": "dft", "energy_above_hull_meV_per_atom": 30, "magnetic_order": "none"}, "notes_on_the_results": {"notes": ["Among the atoms of F, Vzz lies along 3 different directions.", "By Löwdin's projections, F's p orbital along the axis of Vzz holds 1.89 electrons, and the two across it 1.91 each on average. These counts move charge from anions to cations, so they compare only between sites with like neighbours, and to about 0.03 electron. In our tests an imbalance of under 0.2 electron followed the gradient poorly.", "The remaining notes are on the crystal's structure and ground state.", "Another structure of this formula, one built by analogy with a form of K₂NaInF₆, in space group P2_1/c, lies 18 meV per atom below the crystal."]}, "run_times": {"this_property": ["r²SCAN single point with electric field gradients (10 atoms, 6×6×6 k-mesh): 9 s on 4 vCPUs (Intel Xeon).", "r²SCAN single point (10 atoms, 6×6×6 k-mesh): 10 s on 4 vCPUs (Intel Xeon).", "Together these used 76 vCPU-seconds."]}}